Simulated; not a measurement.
{"formula": "GaN", "space_group": "F-43m", "property": "relaxed structure and ground state", "method": {"name": "AM05", "program": "VASP 6.6.1", "in_general": "The crystal is relaxed with density functional theory in VASP, a plane-wave PAW code, using AM05, a GGA functional, with spin. DFT starts from a learned potential's guess (PET-MAD or PET-OMat) where that lies near the starting structure, and from the starting structure too where the guess goes far. A few collinear magnetic orders are tried wherever a moment survives, and the relaxation keeps the starting symmetry unless such an order lowers it. All this is at 0 K, for perfectly ordered crystals, without zero-point energy, spin–orbit coupling, a Hubbard U or long-range dispersion forces. VASP gives the energies, forces and stresses, and our own optimiser moves the atoms and the cell, with the stress corrected for the finite cutoff.", "caveats": ["H₂ and N₂ may have been run in smaller boxes in this functional, which moves their energies by about 4 and 3 meV per atom."]}, "structure": {"cell": {"a": 4.502}, "sites": [["Ga", "4a", 0, 0, 0], ["N", "4c", 0.25, 0.25, 0.25]], "relaxed_in": "AM05", "starting_structure": "a calculated one from the Open Quantum Materials Database", "before_relaxation": {"space_group": "F-43m", "cell": {"a": 4.516}, "sites": [["Ga", "4a", 0, 0, 0], ["N", "4c", 0.25, 0.25, 0.25]]}}, "values": {"volume_Å3_per_atom": 11.41, "density_g_per_cm3": 6.09, "formation_energy_eV_per_atom": -0.508, "band_gap_eV": 1.78, "least_direct_gap_eV": 1.78, "magnetic_order": "none"}, "notes_on_the_results": {"notes": ["Relaxed GaN: space group F-43m, 2 atoms in the primitive cell, 11.41 Å³ per atom, 6.09 g/cm³", "Neighbours: Ga has 4 N at 1.95 Å [GaN₄ tetrahedron]. N has 4 Ga at 1.95 Å. The shortest Ga–Ga distance is 3.18 Å.", "Formation energy: −0.508 eV per atom, from α-Ga (space group Cmce) and N₂ molecules.", "Magnetism: no moments survive from a start with parallel spins.", "Band gap (AM05): 1.78 eV, direct, at Γ."]}, "run_times": {"this_calculation": ["VASP, AM05 single point, 2 runs (2 atoms): 8 s (10×10×10 k-mesh) and 10 s (6×6×6 k-mesh, spin-polarised, light settings) on 16 vCPUs (AMD EPYC).", "The learned potential PET-OMat, finite-difference Hessian to precondition DFT's relaxation (2 atoms): 9 s on 4 vCPUs (AMD EPYC).", "VASP, AM05 relaxation (2 atoms, 6×6×6 k-mesh, 3 steps): 16 s on 16 vCPUs (AMD EPYC).", "VASP, AM05 single point with band energies (2 atoms, 7×7×7 k-mesh, bands at 98 k-points): 12 s on 16 vCPUs (AMD EPYC).", "Together these used 13 vCPU-minutes."]}}